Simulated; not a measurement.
{"formula": "MgFeRhIr", "space_group": "F-43m", "property": "optical response and colour of a metal", "method": {"name": "r²SCAN", "program": "dft", "known_error": "In our tests on 21 metals, its reflectance near 633 nm missed the measured one by 4 percentage points in the median, but by 19 to 28 in copper, TiN and AuAl₂, and in an earlier test by 38 in VN."}, "notes": ["The spectrum is that of independent particles, without local fields or spin–orbit coupling. The free electrons' damping isn't calculated, but taken as 0.1 eV. The transitions between bands are smeared by 0.1 eV, and their lifetimes, which would smooth peaks and dips, are left out.", "A reflectance is a flat surface's at normal incidence, and the colour is that of its mirror reflection in daylight. They and ε are means over polarisations. The film is free-standing and has that mean ε, and the sunlight is AM1.5G. The sphere is far smaller than the wavelength, and a value for a range is a mean over photon energy.", "These are the figures of the magnetic order that is given, and can change much with that order. The plasma energy and colour can be far off if the moments are false.", "The lowest plasmon is taken as the first energy at which ε₁ rises through zero with an ε₂ under 2, or under 5 if that zero is sharp. The strongest peak of energy loss can lie far higher. Over 8 eV ε₁ often grazes zero, so the plasmon can be many eV wide, and another zero could have counted. Its energy hasn't been tested against measurement.", "The remaining notes are on the crystal's structure and ground state.", "r²SCAN puts the magnetic metals Cr, Fe and Co too low in energy beside many of their compounds, so one that has been made can seem unstable, most of all where that element is among its competing phases.", "r²SCAN can give a metal moments that are too large, or that the real one lacks, and can choose the wrong order."], "values": {"unscreened_plasma_energy_of_free_electrons_eV": 5.17, "lowest_plasmon_eV": 16.83, "interband_onset_eV": null, "reflectance_percent": {"450 nm": 60, "550 nm": 60, "633 nm": 61, "650 nm": 61}, "permittivity_at_633_nm": {"ε1": 0.51, "ε2": 32}, "interband_ε2": {"0.5 eV": 15, "0.75 eV": 12, "1 eV": 14, "1.25 eV": 25, "1.5 eV": 37, "2 eV": 31, "3 eV": 18, "5 eV": 5.9}, "colour_CIELAB": {"L*": 82, "a*": 1, "b*": 0, "C*": 1}, "sunlight_absorbed_by_an_opaque_piece_percent": 40, "daylight_through_a_10_nm_film_percent": 15, "absorption_of_a_small_sphere_in_water_um2_per_um3": {"400 to 700 nm": 11, "700 to 1350 nm": 3.7}, "mean_interband_ε2_from_800_to_2500_nm": 20}, "structure": {"cell": {"a": 6.059}, "sites": [["Mg", "4a", 0, 0, 0], ["Fe", "4b", 0.5, 0.5, 0.5], ["Rh", "4c", 0.25, 0.25, 0.25], ["Ir", "4d", 0.75, 0.75, 0.75]], "relaxed_in": "r²SCAN", "starting_structure": "a calculated one from the Alexandria database"}, "ground_state": {"method": "r²SCAN", "program": "dft", "energy_above_hull_meV_per_atom": 14, "magnetic_order": "ferromagnetic"}, "notes_on_the_results": {"notes": ["The mean ε₁ first rises through zero at 0.91 eV, but with an ε₂ of 16 that is too damped to count as a plasmon. The lowest zero that is sharp, or has little loss, is the plasmon at 16.83 eV.", "Up to 8 eV, the mean ε₂ of the transitions between bands has a local peak of 36 at 1.6 eV. It is already over 1 at 0.3 eV, the lowest energy that is looked at, so no onset is given. A clear window, in which it stays under 1 just above the plasmon, is looked for only where the plasmon lies under 5 eV.", "Between 0.5 and 5 eV, a small sphere of it in water absorbs with its most prominent peak at 0.89 eV, where its cross-section for each volume is 5.7 μm² per μm³ and ε is −1.3 + 17i. By 5 eV that cross-section has risen further, to 90. The sphere's plasmon needs ε₁ near −3.5 and a small ε₂."]}, "run_times": {"this_property": ["r²SCAN single point with independent-particle optics (4 atoms, 16×16×16 k-mesh, 66 bands, k·p interpolation between the k-points, spin-polarised): 98 s on 4 vCPUs (AMD EPYC)."]}}